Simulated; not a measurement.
{"formula": "Mg3Cu2", "space_group": "R-3", "property": "plasma frequency and Fermi velocity", "method": {"name": "r²SCAN", "program": "The DFT code and BoltzTraP2 26.3.1", "known_error": "In our tests on 28 metals, its plasma frequencies missed the measured ones by 13% in the median and were mostly too high, most of all in the magnets Fe and FeSn, at 1.7 and 2.6 times the measured."}, "notes": ["BoltzTraP2 interpolated the bands from 9900 irreducible k-points. The sums over the Fermi surface are at 300 K, without spin–orbit coupling. The plasma frequency is Drude's, unscreened. All electrons are taken to have one mean free path λ, which isn't calculated. Correlations that make electrons heavier are left out."], "values": {"plasma_frequency_eV": 5.82, "rms_fermi_velocity_1e5_m_per_s": 8.19, "resistivity_times_mean_free_path_1e-16_ohm_m2": 12.5, "lowest_plasma_frequency_eV": 5.43, "highest_plasma_frequency_eV": 6.54, "resistivity_times_mean_free_path_along_best_axis_1e-16_ohm_m2": 10.3, "resistivity_times_mean_free_path_along_worst_axis_1e-16_ohm_m2": 14.1}, "structure": {"cell": {"a": 7.824, "c": 14.786}, "sites": [["Mg", "3a", 0, 0, 0], ["Mg", "6c", 0, 0, 0.2112], ["Mg", "18f", -0.0011, 0.242, 0.5949], ["Cu", "18f", 0.0283, 0.6131, 0.5639]], "relaxed_in": "r²SCAN", "starting_structure": "a guess, made by putting other elements into a known structure and scaling its cell"}, "ground_state": {"method": "r²SCAN", "program": "dft", "energy_above_hull_meV_per_atom": 93, "magnetic_order": "none"}, "notes_on_the_results": {"notes": ["The plasma frequency is 5.43 eV in the ab plane and 6.54 along c, with a root mean square of 5.82. On their own k-mesh, these sums have 0.34 states per eV and atom at the Fermi level.", "The resistivity times λ is 14.1 × 10⁻¹⁶ Ω m² in the ab plane and 10.3 along c, with a harmonic mean of 12.5.", "The remaining notes are on the crystal's structure and ground state.", "Another structure of this formula, one from Alexandria in space group P4/mbm, lies 39 meV per atom below the crystal."]}, "run_times": {"this_property": ["r²SCAN single point with band energies, 25 runs (15 atoms, 175 k-points): from 11 s (bands at 60 k-points) to 96 s (bands at 723 k-points) on 16 vCPUs, summing to 22 min.", "BoltzTraP2, band interpolation and Boltzmann transport, 5 runs (15 atoms): from 6 s (6 bands, 60 irreducible k-points) to 54 s (7 bands, 2,892 irreducible k-points) on 4 vCPUs (Intel Xeon), summing to 92 s.", "BoltzTraP2, band interpolation and Boltzmann transport (15 atoms, 7 bands, 9,900 irreducible k-points): 5.6 min on 32 vCPUs (AMD EPYC).", "Together these used 8.9 vCPU-hours."]}}